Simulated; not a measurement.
{"formula": "Ag5AuF8", "space_group": "I-4", "property": "effective masses", "method": {"name": "r²SCAN without spin–orbit coupling or phonons, as the bare bands' conductivity masses, averaged over each edge's carriers at 300 K", "program": "The DFT code and BoltzTraP2 26.3.1"}, "notes": ["A carrier's mass is the harmonic mean over directions.", "The distance to the next band is the least at one k-point, among the states within 0.1 eV of the edge.", "Spin–orbit coupling on its heavy atoms can change the masses markedly.", "The remaining notes are on the crystal's structure and ground state.", "r²SCAN puts Cu's and Ag's filled d levels too high, so such a compound's gap is typically 1 to 2 eV too narrow, and can close."], "caution": "Some of these results are doubtful; see the notes after them.", "structure": {"cell": {"a": 7.08, "c": 7.847}, "sites": [["Ag", "2a", 0, 0, 0], ["Ag", "8g", 0.1178, 0.2703, 0.6039], ["Au", "2c", 0, 0.5, 0.25], ["F", "8g", 0.0248, 0.224, 0.2594], ["F", "8g", 0.1128, 0.3146, 0.9223]], "relaxed_in": "r²SCAN", "starting_structure": "a calculated one from the Alexandria database"}, "values": {"electron_mass_mₑ": 7.1, "electron_masses_by_direction_mₑ": {"in the ab plane": 5.6, "along c": 15}, "electron_density_of_states_mass_mₑ": 6.7, "effective_density_of_conduction_states_at_300_K_per_cm3": 4.3e+20, "conduction_bottom_at": "Γ", "distance_to_the_next_conduction_band_eV": 0.39, "hole_mass_mₑ": 7.1, "hole_masses_by_direction_mₑ": {"in the ab plane": 7.0, "along c": 7.3}, "hole_density_of_states_mass_mₑ": 6.6, "effective_density_of_valence_states_at_300_K_per_cm3": 4.2e+20, "valence_top_at": "Γ", "distance_to_the_next_valence_band_eV": 0.3}, "ground_state": {"method": "r²SCAN", "program": "dft", "energy_above_hull_meV_per_atom": 45, "magnetic_order": "none"}, "notes_on_the_results": {"notes": ["The gap of these bands, 0.53 eV, is well under HSE06's with spin–orbit coupling, 1.74, so their edges may be other states than the real ones, or have other shapes."], "on_the_method": {"known_error": "We have no test on bands as narrow as its electrons' and holes', whose masses depend strongly on the functional, and whose real carriers often hop as small polarons."}}, "run_times": {"this_property": ["r²SCAN single point with band energies (14 atoms, 108 k-points, bands at 42 k-points): 34 s on 4 vCPUs (AMD EPYC).", "r²SCAN single point with band energies, 3 runs (14 atoms, 108 k-points): from 32 s (bands at 237 k-points) to 35 s (bands at 320 k-points) on 16 vCPUs (AMD EPYC), summing to 1.7 min.", "BoltzTraP2, band interpolation and Boltzmann transport (14 atoms, 6 bands, 259 irreducible k-points): 5 s on 4 vCPUs (Intel Xeon).", "Together these used 29 vCPU-minutes."]}}